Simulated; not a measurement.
{"series": "AlN with 4 X on cation sites, in a cell of 48 formula units, as a film at +2% strain", "what_changes": "the element X", "about": "These values are gathered from the members' own records, and the series may have further members that aren't given here. A pair of members is compared in the methods that have both. The methods disagree on it if two put it in opposite orders, each by more than any stated margin, and it's otherwise too close to tell if one is within that margin. Signs are counted likewise. A percentage is null where the mean size is within the margin. Agreement between methods doesn't show that they're right.", "quantities": [{"quantity": "the wurtzite phase's gap, in eV", "methods_and_checks": ["DFT, from structures that the learned potential PET-MAD proposed. Each semilocal functional has its own relaxations, and any other method is a single point on those of r²SCAN+rVV10. A film is a bulk cell, strained from its own composition's stress-free wurtzite phase. The gap counts a defect's level. The nearest checks against measurements follow. The HSE06 gap, against AlScN, AlBN, AlYN and ZnMgO films: 12% off on 13 values (mark 10%); the changes are 39% off; 7 of 8 go the right way. This missed our marks."], "members": [{"member": "Sc", "r²SCAN+rVV10": 4.31, "r²SCAN": 4.33, "PBEsol": 3.61, "LDA": 3.78, "HSE06": 5.06}, {"member": "B", "r²SCAN+rVV10": 4.54, "r²SCAN": 4.56, "PBEsol": 3.79, "LDA": 4.07, "HSE06": 5.3}, {"member": "Y", "r²SCAN+rVV10": 4.04, "r²SCAN": 4.05, "PBEsol": 3.36, "LDA": 3.61, "HSE06": 4.78}, {"member": "Gd", "r²SCAN+rVV10": 3.93, "r²SCAN": 3.94, "PBEsol": 3.26, "LDA": 3.5, "HSE06": 4.68}, {"member": "La", "r²SCAN+rVV10": 3.34, "r²SCAN": 3.36, "PBEsol": 2.73, "LDA": 2.88, "HSE06": 4.16}, {"member": "Lu", "r²SCAN+rVV10": 4.13, "r²SCAN": 4.14, "PBEsol": 3.42, "LDA": 3.69, "HSE06": 4.86}, {"member": "In", "r²SCAN+rVV10": 3.68, "r²SCAN": 3.69, "PBEsol": 3.04, "LDA": 3.28, "HSE06": 4.45}], "agreement": {"margin": 0.03, "all methods": {"on_each_member's_sign": {"agree": 7, "disagree": 0}, "on_each_pair's_order": {"agree": 21, "disagree": 0}}, "r²SCAN against r²SCAN+rVV10": {"on_each_member's_sign": {"agree": 7, "disagree": 0}, "on_each_pair's_order": {"agree": 21, "disagree": 0}, "mean_difference": 0.0143, "mean_absolute_difference_as_percent_of_the_mean_size": 0.4, "mean_absolute_difference_in_changes_between_members_as_percent_of_their_mean_size": 1.2}, "PBEsol against r²SCAN+rVV10": {"on_each_member's_sign": {"agree": 7, "disagree": 0}, "on_each_pair's_order": {"agree": 21, "disagree": 0}, "mean_difference": -0.68, "mean_absolute_difference_as_percent_of_the_mean_size": 17.0, "mean_absolute_difference_in_changes_between_members_as_percent_of_their_mean_size": 11.7}, "LDA against r²SCAN+rVV10": {"on_each_member's_sign": {"agree": 7, "disagree": 0}, "on_each_pair's_order": {"agree": 21, "disagree": 0}, "mean_difference": -0.451, "mean_absolute_difference_as_percent_of_the_mean_size": 11.3, "mean_absolute_difference_in_changes_between_members_as_percent_of_their_mean_size": 9.9}, "HSE06 against r²SCAN+rVV10": {"on_each_member's_sign": {"agree": 7, "disagree": 0}, "on_each_pair's_order": {"agree": 21, "disagree": 0}, "mean_difference": 0.76, "mean_absolute_difference_as_percent_of_the_mean_size": 19.0, "mean_absolute_difference_in_changes_between_members_as_percent_of_their_mean_size": 6.7}}}, {"quantity": "the barrier to uniform reversal by the layered hexagonal structure, in meV per formula unit", "methods_and_checks": ["DFT, from structures that the learned potential PET-MAD proposed. Each semilocal functional has its own relaxations, and any other method is a single point on those of r²SCAN+rVV10. A film is a bulk cell, strained from its own composition's stress-free wurtzite phase. A barrier is its top over the starting state, so it leaves out the larger climb from any lower structure on the way. Barriers have no measured values. The nearest checks against measurements follow, for r²SCAN+rVV10. The steepest slope of a uniform reversal's energy against its polarisation, in stress-free cells, against alloy films' coercive fields: 4.0 times as large on 9 values (mark 50%). This missed our marks. In clamped AlScN it's 6 times. Films switch by nuclei and moving walls. That slope's relative changes, against those of coercive fields: the changes are 39% off; 12 of 14 go the right way. This met our marks."], "members": [{"member": "Sc", "r²SCAN+rVV10": 234.2, "r²SCAN": 242.5, "PBEsol": 199.0, "LDA": 197.6, "HSE06": 232.9}, {"member": "B", "r²SCAN+rVV10": 286.0, "r²SCAN": 289.7, "PBEsol": 261.6, "LDA": 267.6, "HSE06": 283.8}, {"member": "Y", "r²SCAN+rVV10": 270.4, "r²SCAN": 277.2, "PBEsol": 232.3, "LDA": 234.8, "HSE06": 266.0}, {"member": "Gd", "r²SCAN+rVV10": 288.0, "r²SCAN": 294.7, "PBEsol": 249.6, "LDA": 252.8, "HSE06": 286.2}, {"member": "La", "r²SCAN+rVV10": 323.2, "r²SCAN": 326.9, "PBEsol": 283.5, "LDA": 290.5, "HSE06": 318.2}, {"member": "Lu", "r²SCAN+rVV10": 259.7, "r²SCAN": 267.5, "PBEsol": 224.1, "LDA": 224.8, "HSE06": 263.3}, {"member": "In", "r²SCAN+rVV10": 326.2, "r²SCAN": 332.9, "PBEsol": 294.2, "LDA": 300.0, "HSE06": 324.1}], "agreement": {"margin": 2.0, "all methods": {"on_each_member's_sign": {"agree": 7, "disagree": 0}, "on_each_pair's_order": {"agree": 20, "disagree": 1}}, "r²SCAN against r²SCAN+rVV10": {"on_each_member's_sign": {"agree": 7, "disagree": 0}, "on_each_pair's_order": {"agree": 20, "disagree": 0, "too_close_to_tell": 1}, "mean_difference": 6.24, "mean_absolute_difference_as_percent_of_the_mean_size": 2.2, "mean_absolute_difference_in_changes_between_members_as_percent_of_their_mean_size": 5.3}, "PBEsol against r²SCAN+rVV10": {"on_each_member's_sign": {"agree": 7, "disagree": 0}, "on_each_pair's_order": {"agree": 20, "disagree": 0, "too_close_to_tell": 1}, "mean_difference": -34.8, "mean_absolute_difference_as_percent_of_the_mean_size": 12.2, "mean_absolute_difference_in_changes_between_members_as_percent_of_their_mean_size": 14.6}, "LDA against r²SCAN+rVV10": {"on_each_member's_sign": {"agree": 7, "disagree": 0}, "on_each_pair's_order": {"agree": 20, "disagree": 0, "too_close_to_tell": 1}, "mean_difference": -31.4, "mean_absolute_difference_as_percent_of_the_mean_size": 11.0, "mean_absolute_difference_in_changes_between_members_as_percent_of_their_mean_size": 18.0}, "HSE06 against r²SCAN+rVV10": {"on_each_member's_sign": {"agree": 7, "disagree": 0}, "on_each_pair's_order": {"agree": 20, "disagree": 0, "too_close_to_tell": 1}, "mean_difference": -1.89, "mean_absolute_difference_as_percent_of_the_mean_size": 1.0, "mean_absolute_difference_in_changes_between_members_as_percent_of_their_mean_size": 7.7}}}, {"quantity": "the barrier on the lowest free path found, in meV per formula unit", "methods_and_checks": ["DFT, from structures that the learned potential PET-MAD proposed. Each semilocal functional has its own relaxations, and any other method is a single point on those of r²SCAN+rVV10. A film is a bulk cell, strained from its own composition's stress-free wurtzite phase. A barrier is its top over the starting state, so it leaves out the larger climb from any lower structure on the way. On a free path the rows of atoms needn't reverse in step, so its barrier depends on the cell's size. The main method is r²SCAN+rVV10. The other methods have only the saddle that is highest in the main one. Barriers have no measured values. The nearest checks against measurements follow, for r²SCAN+rVV10. The steepest slope of a uniform reversal's energy against its polarisation, in stress-free cells, against alloy films' coercive fields: 4.0 times as large on 9 values (mark 50%). This missed our marks. In clamped AlScN it's 6 times. Films switch by nuclei and moving walls. That slope's relative changes, against those of coercive fields: the changes are 39% off; 12 of 14 go the right way. This met our marks."], "members": [{"member": "Sc", "r²SCAN+rVV10": 75.4, "r²SCAN": 72.8, "PBEsol": 72.5, "LDA": 75.0, "HSE06": 72.9}, {"member": "B", "r²SCAN+rVV10": 78.4, "r²SCAN": 74.9, "PBEsol": 76.8, "LDA": 80.2, "HSE06": 75.4}, {"member": "Y", "r²SCAN+rVV10": 65.1, "r²SCAN": 62.2, "PBEsol": 63.2, "LDA": 65.7, "HSE06": 62.3}, {"member": "Gd", "r²SCAN+rVV10": 67.3, "r²SCAN": 64.5, "PBEsol": 65.2, "LDA": 67.8, "HSE06": 64.2}, {"member": "La", "r²SCAN+rVV10": 58.8, "r²SCAN": 55.1, "PBEsol": 58.4, "LDA": 60.8, "HSE06": 55.5}, {"member": "Lu", "r²SCAN+rVV10": 71.3, "r²SCAN": 68.5, "PBEsol": 69.0, "LDA": 71.6, "HSE06": 68.0}, {"member": "In", "r²SCAN+rVV10": 85.6, "r²SCAN": 82.6, "PBEsol": 82.9, "LDA": 86.2, "HSE06": 82.9}], "agreement": {"margin": 2.0, "all methods": {"on_each_member's_sign": {"agree": 7, "disagree": 0}, "on_each_pair's_order": {"agree": 20, "disagree": 0, "too_close_to_tell": 1}}, "r²SCAN against r²SCAN+rVV10": {"on_each_member's_sign": {"agree": 7, "disagree": 0}, "on_each_pair's_order": {"agree": 21, "disagree": 0}, "mean_difference": -3.04, "mean_absolute_difference_as_percent_of_the_mean_size": 4.2, "mean_absolute_difference_in_changes_between_members_as_percent_of_their_mean_size": 4.3}, "PBEsol against r²SCAN+rVV10": {"on_each_member's_sign": {"agree": 7, "disagree": 0}, "on_each_pair's_order": {"agree": 20, "disagree": 0, "too_close_to_tell": 1}, "mean_difference": -1.99, "mean_absolute_difference_as_percent_of_the_mean_size": 2.8, "mean_absolute_difference_in_changes_between_members_as_percent_of_their_mean_size": 8.8}, "LDA against r²SCAN+rVV10": {"on_each_member's_sign": {"agree": 7, "disagree": 0}, "on_each_pair's_order": {"agree": 21, "disagree": 0}, "mean_difference": 0.771, "mean_absolute_difference_as_percent_of_the_mean_size": 1.2, "mean_absolute_difference_in_changes_between_members_as_percent_of_their_mean_size": 8.9}, "HSE06 against r²SCAN+rVV10": {"on_each_member's_sign": {"agree": 7, "disagree": 0}, "on_each_pair's_order": {"agree": 20, "disagree": 0, "too_close_to_tell": 1}, "mean_difference": -2.96, "mean_absolute_difference_as_percent_of_the_mean_size": 4.1, "mean_absolute_difference_in_changes_between_members_as_percent_of_their_mean_size": 3.4}}}, {"quantity": "the polarisation that reverses by the layered hexagonal structure, in μC/cm²", "methods_and_checks": ["DFT, from structures that the learned potential PET-MAD proposed. Each semilocal functional has its own relaxations, and any other method is a single point on those of r²SCAN+rVV10. A film is a bulk cell, strained from its own composition's stress-free wurtzite phase. The nearest checks against measurements follow, for r²SCAN+rVV10. The polarisation, against the remanent one of AlScN, AlBN, AlYN, AlGdN, GaScN and ZnMgO films: 7% off on 15 values (mark 10%); the changes are 37% off; 6 of 6 go the right way. This met our marks."], "members": [{"member": "Sc", "r²SCAN+rVV10": 119.1, "r²SCAN": 119.2, "PBEsol": 117.3, "LDA": 118.9}, {"member": "B", "r²SCAN+rVV10": 129.7, "r²SCAN": 129.6, "PBEsol": 128.0, "LDA": 129.9}, {"member": "Y", "r²SCAN+rVV10": 116.9, "r²SCAN": 117.0, "PBEsol": 115.2, "LDA": 116.8}, {"member": "Gd", "r²SCAN+rVV10": 117.6, "r²SCAN": 117.6, "PBEsol": 115.9, "LDA": 117.6}, {"member": "La", "r²SCAN+rVV10": 117.9, "r²SCAN": 117.9, "PBEsol": 116.2, "LDA": 118.0}, {"member": "Lu", "r²SCAN+rVV10": 118.0, "r²SCAN": 118.1, "PBEsol": 116.4, "LDA": 118.1}, {"member": "In", "r²SCAN+rVV10": 123.3, "r²SCAN": 123.3, "PBEsol": 122.2, "LDA": 124.2}], "agreement": {"margin": 0.3, "all methods": {"on_each_member's_sign": {"agree": 7, "disagree": 0}, "on_each_pair's_order": {"agree": 19, "disagree": 0, "too_close_to_tell": 2}}, "r²SCAN against r²SCAN+rVV10": {"on_each_member's_sign": {"agree": 7, "disagree": 0}, "on_each_pair's_order": {"agree": 19, "disagree": 0, "too_close_to_tell": 2}, "mean_difference": 0.0286, "mean_absolute_difference_as_percent_of_the_mean_size": 0.0, "mean_absolute_difference_in_changes_between_members_as_percent_of_their_mean_size": 1.8}, "PBEsol against r²SCAN+rVV10": {"on_each_member's_sign": {"agree": 7, "disagree": 0}, "on_each_pair's_order": {"agree": 19, "disagree": 0, "too_close_to_tell": 2}, "mean_difference": -1.61, "mean_absolute_difference_as_percent_of_the_mean_size": 1.3, "mean_absolute_difference_in_changes_between_members_as_percent_of_their_mean_size": 4.5}, "LDA against r²SCAN+rVV10": {"on_each_member's_sign": {"agree": 7, "disagree": 0}, "on_each_pair's_order": {"agree": 19, "disagree": 0, "too_close_to_tell": 2}, "mean_difference": 0.143, "mean_absolute_difference_as_percent_of_the_mean_size": 0.2, "mean_absolute_difference_in_changes_between_members_as_percent_of_their_mean_size": 7.8}}}]}